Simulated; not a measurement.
{"formula": "Cs2LiTlBi2", "space_group": "Ibam", "property": "plasma frequency and Fermi velocity", "method": {"name": "r²SCAN+rVV10", "program": "The DFT code and BoltzTraP2 26.3.1", "known_error": "In our tests on 28 metals, its plasma frequencies missed the measured ones by 13% in the median and were mostly too high, most of all in the magnets Fe and FeSn, at 1.7 and 2.6 times the measured."}, "notes": ["BoltzTraP2 interpolated the bands from 593 irreducible k-points. The sums over the Fermi surface are at 300 K, without spin–orbit coupling. The plasma frequency is Drude's, unscreened. All electrons are taken to have one mean free path λ, which isn't calculated. Correlations that make electrons heavier are left out."], "caution": "Some of these results are doubtful; see the notes after them.", "structure": {"cell": {"a": 7.237, "b": 17.584, "c": 7.331}, "sites": [["Cs", "8j", 0.251, 0.3299, 0], ["Li", "4a", 0, 0, 0.25], ["Tl", "4b", 0.5, 0, 0.25], ["Bi", "8j", 0.2509, 0.0947, 0]], "relaxed_in": "r²SCAN+rVV10", "starting_structure": "a calculated one from the Alexandria database"}, "values": {"plasma_frequency_eV": 0.38, "rms_fermi_velocity_1e5_m_per_s": 2.07, "resistivity_times_mean_free_path_1e-16_ohm_m2": 735, "lowest_plasma_frequency_eV": 0.15, "highest_plasma_frequency_eV": 0.49, "resistivity_times_mean_free_path_along_best_axis_1e-16_ohm_m2": 476, "resistivity_times_mean_free_path_along_worst_axis_1e-16_ohm_m2": null}, "ground_state": {"method": "r²SCAN+rVV10", "program": "dft", "energy_above_hull_meV_per_atom": 12, "magnetic_order": "none"}, "notes_on_the_results": {"notes": ["The plasma frequency is 0.49 eV along a, 0.42 along c and 0.15 along b, with a root mean square of 0.38. On their own k-mesh, these sums have 0.051 states per eV and atom at the Fermi level.", "The resistivity times λ is 476 × 10⁻¹⁶ Ω m² along a, 586 along c and 3600 along b, with a harmonic mean of 735. A product of over 999 isn't given as a value, since it is only rough, and the k-mesh's noise can make it far too low.", "A plasma frequency under 0.2 eV may be mostly the k-mesh's noise.", "In this method it has few carriers, whose number rests on a slight overlap of the bands, so these figures are only rough.", "The remaining notes are on the crystal's structure and ground state.", "The ground state's bands, in r²SCAN+rVV10, touch or overlap only slightly, and that functional can close a real gap.", "Spin–orbit coupling takes the ground state's density of states at the Fermi level from 0.06 to 0.26 per eV per atom."]}, "run_times": {"this_property": ["r²SCAN+rVV10 single point with band energies, 7 runs (12 atoms, 120 k-points): from 5 s (bands at 34 k-points) to 69 s (bands at 320 k-points) on 16 vCPUs, summing to 3.9 min.", "BoltzTraP2, band interpolation and Boltzmann transport, 4 runs (12 atoms, 4 bands): from 3 s (34 irreducible k-points) to 5 s (593 irreducible k-points) on 4 vCPUs (Intel Xeon), summing to 14 s.", "Together these used 64 vCPU-minutes."]}}